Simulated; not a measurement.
{"formula": "C6H3N5", "space_group": "P2_1/c", "property": "Bader charges", "method": {"name": "r²SCAN+rVV10, with Bader's analysis of the density", "program": "our DFT code", "known_error": "In our tests on over 100 crystals, our DFT code's and VASP's mean charges of an element differed by 0.01 e in the median, and by about 0.3 e at most, in perchlorates, where our DFT code's match a calculation with all the electrons."}, "notes": ["Sites are numbered by element in the order of the structure's list, and are given only where an element's atoms differ by 0.05 e or more.", "A Bader charge is not an oxidation state: in a salt it's usually smaller, and in an alloy it also counts how the atoms share the space.", "Our own script averages the atoms' charges, and gives any maximum of the density on a bond between two like atoms of a non-metal or metalloid to those atoms.", "The remaining notes are on the crystal's structure and ground state.", "In a crystal of molecules, the gap in r²SCAN+rVV10 was typically 35 to 45% narrower than by G₀W₀ in our tests."], "structure": {"cell": {"a": 8.706, "b": 10.154, "c": 6.988, "beta": 99.51}, "sites": [["C", "4e", 0.0808, 0.0138, 0.2405], ["C", "4e", 0.0805, 0.539, 0.2705], ["C", "4e", 0.1492, 0.6007, 0.8205], ["C", "4e", 0.1764, 0.1061, 0.165], ["C", "4e", 0.3096, 0.6236, 0.8278], ["C", "4e", 0.4011, 0.5334, 0.7548], ["H", "4e", 0.0771, 0.6727, 0.878], ["H", "4e", 0.3619, 0.7138, 0.8895], ["H", "4e", 0.4751, 0.0419, 0.7459], ["N", "4e", 0.149, 0.2219, 0.0774], ["N", "4e", 0.2128, 0.5582, 0.2818], ["N", "4e", 0.2872, 0.2378, 0.5379], ["N", "4e", 0.3307, 0.0778, 0.1755], ["N", "4e", 0.398, 0.1787, 0.0935]], "relaxed_in": "r²SCAN+rVV10", "starting_structure": "a measured one from the Crystallography Open Database"}, "values": {"mean_charges_e": {"C": 0.43, "H": 0.16, "N": -0.61}, "charges_of_unlike_sites_e": {"C1": 0.14, "C2": 0.94, "C3": 0.02, "C4": 1.01, "C5": 0.06, "C6": 0.41, "N1": -0.69, "N2": -1.26, "N3": -0.08, "N4": -0.95, "N5": -0.09}, "mean_basin_volumes_Å3": {"C": 10.0, "H": 5.7, "N": 14.9}}, "ground_state": {"method": "r²SCAN+rVV10", "program": "our DFT code", "energy_above_hull_meV_per_atom": 381, "magnetic_order": "none"}, "run_times": {"this_property": ["Our DFT code, r²SCAN+rVV10 single point with Bader charges (56 atoms, 72 k-points): 59 s on 16 vCPUs (Intel Xeon)."]}}